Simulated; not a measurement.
{"formula": "AsO2", "space_group": "Pnma", "property": "effective masses", "method": {"name": "r²SCAN+rVV10 without spin–orbit coupling or phonons, as the bare bands' conductivity masses, averaged over each edge's carriers at 300 K", "program": "Our DFT code and BoltzTraP2 26.3.1"}, "notes": ["The layers lie in the bc plane.", "A carrier's mass is the harmonic mean over directions.", "The distance to the next band is the least at one k-point, among the states within 0.1 eV of the edge.", "Coordinates of k are in the reciprocal axes of the conventional cell.", "The remaining notes are on the crystal's structure and ground state.", "The gap in r²SCAN+rVV10 is typically 20 to 30% too narrow, by our tests."], "caution": "Some of these results are doubtful; see the notes after them.", "structure": {"cell": {"a": 8.459, "b": 5.242, "c": 7.251}, "sites": [["As", "4c", 0.0722, 0.25, 0.173], ["As", "4c", 0.2665, 0.25, 0.8043], ["O", "4c", 0.2495, 0.25, 0.0555], ["O", "4c", 0.4069, 0.25, 0.4433], ["O", "8d", 0.0846, 0.5045, 0.321]], "relaxed_in": "r²SCAN+rVV10", "starting_structure": "a measured one from the Crystallography Open Database"}, "values": {"electron_mass_mₑ": 1.0, "electron_masses_by_direction_mₑ": {"along b": 0.61, "along c": 1.1, "along a": 2.3}, "electron_mass_within_layers_mₑ": 0.79, "electron_density_of_states_mass_mₑ": 2.1, "effective_density_of_conduction_states_at_300_K_per_cm3": 7.5e+19, "conduction_bottom_at": "zone-boundary point k = (0.5, 0, 0)", "distance_to_the_next_conduction_band_eV": 0.0, "hole_mass_mₑ": 3.7, "hole_masses_by_direction_mₑ": {"along a": 2.2, "along b": 3.5, "along c": 13}, "hole_mass_within_layers_mₑ": 5.5, "hole_density_of_states_mass_mₑ": 9.2, "effective_density_of_valence_states_at_300_K_per_cm3": 7e+20, "valence_top_at": "near k = (0, 0.4, 0.25)", "distance_to_the_next_valence_band_eV": 0.0}, "ground_state": {"method": "r²SCAN+rVV10", "program": "our DFT code", "energy_above_hull_meV_per_atom": 0, "magnetic_order": "none"}, "notes_on_the_results": {"notes": ["Two bands meet at the conduction bottom.", "The remaining notes are on the crystal's structure and ground state.", "Only estimates put some other structures of this formula higher, so one may still be lower. They rest partly on a stored DFT result in ABINIT's r²SCAN, shifted by a fit to the scale of our DFT code's r²SCAN+rVV10, and partly on structures that a learned potential relaxed, and DFT didn't."], "on_the_method": {"known_error": "We have no test on bands as narrow as its holes', whose masses depend strongly on the functional, and whose real carriers often hop as small polarons, while in our tests the electrons' masses of 12 semiconductors were 8% off HSE06's."}}, "run_times": {"this_property": ["Our DFT code, r²SCAN+rVV10 single point with band energies, 6 runs (24 atoms, 36 k-points): from 8 s (bands at 40 k-points) to 33 s (bands at 320 k-points) on 16 vCPUs (AMD EPYC), summing to 2.6 min.", "Our DFT code, r²SCAN+rVV10 single point with band energies (24 atoms, 36 k-points, bands at 2 k-points): 20 s on 4 vCPUs (AMD EPYC).", "BoltzTraP2, band interpolation and Boltzmann transport (24 atoms, 10 bands, 601 irreducible k-points): 16 s on 4 vCPUs (AMD EPYC).", "Together these used 44 vCPU-minutes."]}}